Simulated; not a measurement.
{"formula": "Zr6Co2Pd", "space_group": "Immm", "property": "relaxed structure and formation energy", "method": {"name": "r²SCAN", "program": "dft", "known_error": "On alloys and other crystals with few anions or none in our tests, it missed measured formation enthalpies by 0.05 eV per atom and volumes by 1.5% on average. Its competing phases and elements may have used any of our builds. Put on one zero, their energies agreed within 0.13 meV per atom in nine of ten, but about one magnetic run in fifty ended in another state."}, "notes": ["A learned potential took the relaxation's first steps, and DFT finished it. No distortion of lower symmetry was looked for, except any that an order of spins or orbitals brings, so the crystal may be unstable against one.", "The hull is built from a list of measured and predicted phases of these elements, in the same method. Most of those were relaxed by a learned potential and then loosely by DFT, which in a few left the potential's cell as it was.", "In our tests the cohesive energies of 22 transition metals missed by 0.4 eV per atom on average, and a compound carries its elements' errors in proportion.", "The states at the Fermi level are averaged over about 0.1 eV.", "A label such as Zr1 counts that element's sites, in the structure's order.", "The formation energy is relative to ω-Zr (lower in r²SCAN than its usual form), ferromagnetic fcc Co (lower in r²SCAN than its usual form) and fcc Pd (ferromagnetic in r²SCAN, unlike the real metal; the moments lower that metal by about 10 meV per Pd atom).", "Our list of phases has no other structure of this formula, so none was compared.", "r²SCAN puts the magnetic metals Cr, Fe and Co too low in energy beside many of their compounds, so one that has been made can seem unstable, most of all where that element is among its competing phases. In our tests, the formation energies of CoSb, Co₂P, Zr₂Co, HfCo₂, FeGe, FeSi and Cr₃Si lay about 0.1 to 0.2 eV per atom above measured ones, but those of Pt's alloys with Cr or Fe (CrPt₃, FePt, FePt₃ and Fe₃Pt) lay about as far below."], "values": {"formation_energy_eV_per_atom": -0.242, "energy_above_hull_meV_per_atom": 63, "cohesive_energy_eV_per_atom": 5.54, "band_gap_eV": 0.0, "states_at_fermi_level_per_eV_per_atom": 0.89, "unenhanced_sommerfeld_coefficient_mJ_per_K2_per_mol_of_atoms": 2.1, "density_g_per_cm3": 7.36, "volume_Å3_per_atom": 19.34, "magnetic_order": "none", "dimensions_of_bonding": 3, "is_polar": false, "nearest_neighbours_Å": {"Zr–Co": 2.51, "Zr–Pd": 2.78}, "neighbours": {"Zr1": "2 Co at 2.51 and 2.96 Å, 2 Pd at 2.78 and 3.17 Å and 9 Zr at 3.13 to 3.47 Å", "Zr2": "3 Co (1 at 2.52 and 2 at 2.68 Å), 1 Pd at 3.00 Å and 10 Zr at 3.13 to 3.56 Å", "Zr3": "3 Co (2 at 2.62 and 1 at 2.87 Å), 2 Pd at 2.99 and 3.19 Å and 10 Zr at 3.24 to 3.56 Å", "Co1": "8 Zr (2 at 2.51, 4 at 2.68 and 2 at 2.87 Å), 1 Co at 2.69 Å and 1 Pd at 3.01 Å", "Co2": "8 Zr (2 at 2.52, 4 at 2.62 and 2 at 2.96 Å) and 1 Co at 2.52 Å", "Pd1": "12 Zr (4 at 3.00, 4 at 3.17 and 4 at 3.19 Å) [icosahedron]", "Pd2": "8 Zr (4 at 2.78 and 4 at 2.99 Å) and 2 Co at 3.01 Å"}, "lowest_mixture_of_other_formulas": [{"formula": "ZrCo", "space_group": "Pm-3m", "share_of_atoms": 0.444, "formation_energy_eV_per_atom": -0.318, "structure_is_from": "the Materials Project"}, {"formula": "Zr2Pd", "space_group": "I4/mmm", "share_of_atoms": 0.333, "formation_energy_eV_per_atom": -0.49, "structure_is_from": "the Materials Project"}, {"formula": "Zr", "share_of_atoms": 0.222}], "energy_above_that_mixture_meV_per_atom": 63}, "structure": {"cell": {"a": 8.293, "b": 8.713, "c": 9.634}, "sites": [["Zr", "8l", 0, 0.3007, 0.225], ["Zr", "8m", 0.1976, 0, 0.1708], ["Zr", "8n", 0.3028, 0.3143, 0], ["Co", "4g", 0, 0.1546, 0], ["Co", "4i", 0, 0, 0.369], ["Pd", "2b", 0, 0.5, 0.5], ["Pd", "2d", 0.5, 0, 0.5]], "relaxed_in": "r²SCAN", "before_relaxation": {"source": "a calculated one from the Alexandria database", "space_group": "Immm", "cell": {"a": 8.322, "b": 8.699, "c": 9.677}, "sites": [["Zr", "8l", 0, 0.3029, 0.232], ["Zr", "8m", 0.1976, 0, 0.1715], ["Zr", "8n", 0.2987, 0.3129, 0], ["Co", "4g", 0, 0.1553, 0], ["Co", "4i", 0, 0, 0.3712], ["Pd", "2b", 0, 0.5, 0.5], ["Pd", "2d", 0.5, 0, 0.5]]}}, "notes_on_the_results": {"notes": ["No lower state came from starting with parallel or opposed spins. The first, coarse run had moments, which died in the relaxation."]}, "run_times": {"relaxation_and_ground_state": ["The learned potential PET-OMat, first guess at the structure, which DFT may not use (18 atoms): 7 s on 4 vCPUs (AMD EPYC).", "r²SCAN single point, 3 runs (18 atoms): from 32 s (5×5×5 k-mesh, light settings) to 50 s (3×3×3 k-mesh, spin-polarised) on 4 vCPUs (Intel Xeon), summing to 2.1 min.", "r²SCAN single point, 14 runs: from 21 s (18 atoms, 5×5×5 k-mesh, spin-polarised, light settings) to 2.0 min (36 atoms, 64 k-points, spin-polarised, light settings) on 16 vCPUs (Intel Xeon), summing to 14 min.", "r²SCAN relaxation, 2 runs (18 atoms, 5×5×5 k-mesh, spin-polarised, 7 steps): 1.7 to 2.0 min each on 16 vCPUs (Intel Xeon).", "r²SCAN single point with band energies (18 atoms, 5×5×5 k-mesh, bands at 153 k-points): 40 s on 16 vCPUs (Intel Xeon).", "Together these used 5.1 vCPU-hours."]}}